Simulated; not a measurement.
{"formula": "GaTe", "space_group": "C2/m", "property": "point defect", "of": {"defect": "As on Te's site", "site": ["Te", "4i", 0.3395, 0, 0.3249]}, "method": {"name": "DD-RSH-CAM supercell at one k-point, with the atoms held where r²SCAN+rVV10 left them after a search in PBEsol, and corrected for its size", "program": "VASP 6.6.1, with our DFT code for the band gap and the permittivities, and pydefect 0.10.1 for the correction", "known_error": "Four deep acceptors' levels were 0.4 to 1.2 eV deeper than measured."}, "notes": ["Charges from +1 to −1 were calculated, in a supercell of 48 atoms whose images lie 10.7 Å apart. There, at one mean-value k-point, away from Γ, VASP relaxed nine defect structures with PBEsol, and then, with r²SCAN+rVV10, the best at each charge that the defect held. A relaxation stops, often at its first step in the second functional, once it is predicted to gain under 4 meV more in the first or 8 meV in the second, and that gain is counted. One that runs out of steps may have up to 50 meV left. The size correction (after Kumagai and Oba) uses a static permittivity of 7.7 to 12.3 by axis. Of three sites it is on the one that is lowest at a charge of −1, by 0.13 and 0.13 eV in PBEsol. Its other charges were started only there, and on another site its levels may differ.", "Only the nearest neighbours are listed, so longer bonds may be left out.", "The remaining notes are on the crystal's structure and ground state.", "The gap in r²SCAN+rVV10 is typically 20 to 30% too narrow, by our tests."], "caution": "Some of these results are doubtful; see the notes after them.", "structure": {"cell": {"a": 17.595, "b": 4.084, "c": 10.543, "beta": 105.3}, "sites": [["Ga", "4i", 0.0629, 0, 0.0824], ["Ga", "4i", 0.2604, 0, 0.6986], ["Ga", "4i", 0.3623, 0, 0.583], ["Te", "4i", 0.0409, 0, 0.3253], ["Te", "4i", 0.3395, 0, 0.3249], ["Te", "4i", 0.345, 0, 0.9482]], "relaxed_in": "r²SCAN+rVV10", "starting_structure": "a measured one from the Crystallography Open Database"}, "values": {"host_band_gap_eV": 1.88, "stable_charges": [0, -1], "transition_levels": [{"charges": "0/-1", "above_valence_band_eV": null, "below_conduction_band_eV": null}]}, "ground_state": {"method": "r²SCAN+rVV10", "program": "our DFT code", "energy_above_hull_meV_per_atom": 0, "magnetic_order": "none"}, "notes_on_the_results": {"notes": ["VASP then ran DD-RSH-CAM on three of the defect's structures and on the perfect cell, with the atoms held. Those are the states that were stable in r²SCAN or might become so, and the hybrid hasn't tested any other charge. The valence-band top is the perfect cell's highest level, moved by r²SCAN's step from its k-point to the true top, and the gap of 1.9 eV is DD-RSH-CAM's by our DFT code. These values leave out spin–orbit coupling, which narrows the ground state's gap by 0.05 eV. DD-RSH-CAM's share of exact exchange falls from 100% at short range to 12% at long range, which is the inverse of the crystal's electronic permittivity, and is half way between at 0.4 Å.", "A carrier is widely spread in the hybrid. In so small a cell its exchange with itself and the size correction then make its level too deep, so that isn't settled. In our tests such acceptors came out 0.15 to 0.35 eV deeper than measured.", "As the Fermi level rises through the gap, the defect's charge goes from 0 to −1. (0/−1) isn't settled, and came out 0.26 eV above the valence-band top and 1.63 eV below the conduction-band bottom. No positive state was found to be stable in the gap (though the crossing (+1/0) lies only 0.03 eV inside the valence band).", "Counting from the valence-band top, the study from r²SCAN+rVV10's energies, in HSE06's gap of 1.7 eV, has (0/−1) shallow, about 0.051 eV from the valence-band top by a hydrogen-like model.", "At a charge of −1, it has 3 Ga at 2.45 Å, where Te had 3 Ga at 2.66 Å. At a charge of 0, with one unpaired electron, it has 3 Ga at 2.44 Å, where Te had 3 Ga at 2.66 Å.", "At a charge of 0 a carrier has a wide orbital, which in so small a cell gains up to 0.19 eV too much by exchange with itself, so it may be bound that much less."]}, "run_times": {"this_property": ["Our DFT code, r²SCAN DFPT permittivity and Born charges with their ground state (12 atoms, 60 k-points, further k-points of its own for the field's response): 92 s on 16 vCPUs (AMD EPYC).", "Our DFT code, RPA@r²SCAN dielectric matrix at one q-point with its ground state (12 atoms, 3 k-points, 1,524 empty bands, 150 eV screening cutoff): 43 s on 16 vCPUs (AMD EPYC).", "Our DFT code, DD-RSH-CAM single point (12 atoms, 60 k-points): 2.8 min on 32 vCPUs (AMD EPYC).", "Our DFT code, DD-RSH-CAM's screened stand-in single point with band energies (12 atoms, 60 k-points, bands at 5 k-points): 3.8 min on 32 vCPUs (AMD EPYC).", "Our DFT code, r²SCAN single point, 2 runs (12 atoms): 7 s (36 k-points) and 12 s (120 k-points) on 4 vCPUs (AMD EPYC).", "Our DFT code, r²SCAN single point with band energies (12 atoms, 36 k-points, bands at 63 k-points): 13 s on 16 vCPUs (AMD EPYC).", "Our DFT code, r²SCAN single point with band energies, 4 runs (12 atoms): from 7 s (36 k-points, bands at 11 k-points) to 15 s (60 k-points, bands at 4 k-points) on 4 vCPUs (AMD EPYC), summing to 44 s.", "Our DFT code, HSE06 single point with band energies (12 atoms, 60 k-points, bands at 5 k-points): 2.7 min on 32 vCPUs (AMD EPYC).", "Our DFT code, r²SCAN DFPT Γ-point phonons, permittivity and Born charges with their ground state (12 atoms, 60 k-points, further k-points of its own for the field's response): 3.0 min on 16 vCPUs (AMD EPYC).", "pydefect, finite-size charge corrections, 10 runs: 1 to 3 s each on 4 vCPUs (AMD EPYC), summing to 23 s.", "Its runs, timed or not, include those on the perfect crystal, and the semilocal search for the defect's structures."]}}